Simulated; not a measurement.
{"formula": "Y2NiRu", "space_group": "P4/mmm", "property": "surface energy and work function", "of": {"face": "(1 0 2)", "termination": "Y2NiRu, with Y2NiRu at 2.39 Å beneath it as cut"}, "method": {"name": "r²SCAN on a slab", "program": "dft", "known_error": "In our r²SCAN tests, work functions were 0.2 eV too low on average and up to 0.7 (37 faces of 16 crystals), and five elements' mean surface energies within 21% of measurement; compounds' are untested."}, "notes": ["The slab has no spin, so any moment that Ni would take up at the face is left out.", "The surface stress is rough: in our test on one face of a metal, it went from 0.8 to 1.9 N/m with the mesh and the thickness.", "The slab is bare and stoichiometric. A learned potential (PET-OMat) chose its cut and starting positions, from which r²SCAN relaxed it. A reconstruction may have been missed, and no other thickness was tried."], "structure": {"cell": {"a": 3.399, "c": 6.701}, "sites": [["Y", "2g", 0, 0, 0.2513], ["Ni", "1c", 0.5, 0.5, 0], ["Ru", "1d", 0.5, 0.5, 0.5]], "relaxed_in": "r²SCAN", "starting_structure": "a calculated one from the Open Quantum Materials Database", "slab": {"atoms": 28, "thickness_A": 16.7, "surface_cell": {"a": 3.4, "b": 9.55, "gamma": 90.0}}}, "values": {"surface_energy_J_per_m2": 1.5, "work_function_eV": 3.46, "tensile_surface_stress_averaged_over_directions_N_per_m": 1.9, "outer_atoms_move_out_from_slab_middle_A": {"Y": {"least": 0.01, "greatest": 0.12}, "Ru": -0.23, "Ni": -0.28}}, "ground_state": {"method": "r²SCAN", "program": "dft", "energy_above_hull_meV_per_atom": 0, "magnetic_order": "none"}, "notes_on_the_results": {"notes": ["The cut breaks 12.3 Y–Ni (2.93 Å), 12.3 Y–Ru (2.92 Å), 12.3 Y–Y (3.33 to 3.40 Å), 6.2 Ni–Ru (3.35 Å) and 3.1 Ru–Ru (3.40 Å) bonds per nm², for the two new faces together."]}, "run_times": {"this_property": ["The learned potential PET-OMat, first guess at the structure, which DFT may not use (4 atoms): 9 s on 4 vCPUs (AMD EPYC).", "The learned potential PET-OMat, screening and relaxations of candidate slabs, 3 runs (at most 112 atoms): from 30 s (1 face) to 2.4 min (14 faces) on 16 vCPUs (AMD EPYC), summing to 3.5 min.", "r²SCAN relaxation in a fixed cell, 5 runs (cell with vacuum): from 27 s (16 atoms, 66 k-points, 4 steps) to 58 s (40 atoms, 36 k-points, 5 steps) on 16 vCPUs, summing to 3.4 min.", "r²SCAN relaxation in a fixed cell (8 atoms, 121 k-points, cell with vacuum, 4 steps): 16 s on 4 vCPUs (AMD EPYC).", "r²SCAN single point, 8 runs: from 7 s (8 atoms, 1,440 k-points) to 47 s (40 atoms, 72 k-points, cell with vacuum) on 16 vCPUs, summing to 3.4 min.", "r²SCAN single point, 4 runs: from 10 s (4 atoms, 2,560 k-points) to 23 s (4 atoms, 2,688 k-points) on 4 vCPUs (AMD EPYC), summing to 67 s.", "Together these used 2.9 vCPU-hours.", "These runs were for 6 cuts of its faces together."]}}